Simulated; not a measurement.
{"formula": "LiIO3", "space_group": "Pna2_1", "property": "large polarons", "method": {"name": "r²SCAN, by Fröhlich's model and Feynman's solution of it, from the band masses, the Born charges and the vibrations at Γ", "program": "dft", "known_error": "In our tests on six simple semiconductors and halides, the electrons' coupling lay within 20% of the value that follows from measurements in five (listed by Devreese, arXiv:cond-mat/0004497) and was half of it in CuCl (whose measured phonon we took from memory), and holes, edges of d or f bands and compounds of Pb, Bi or Po weren't tested."}, "notes": ["Spin–orbit coupling is left out. Where an edge is made of the levels of I, other than s levels, it can change that carrier's mass severalfold, and the other values change with the mass.", "Masses are in electron masses, at the polar phonons' energy from each band edge, and α is the Fröhlich coupling. The model leaves out short-range forces, which can trap a carrier whatever its α.", "Here k is in the reciprocal vectors of the cell that is given.", "The remaining notes are on the crystal's structure and ground state.", "The gap in r²SCAN is typically 20 to 30% too narrow, by our tests."], "caution": "Some of these results are doubtful; see the notes after them.", "structure": {"cell": {"a": 9.383, "b": 5.813, "c": 5.224}, "sites": [["Li", "4a", 0.0182, 0.0813, 0], ["I", "4a", 0.1808, 0.5727, 0.0411], ["O", "4a", 0.0763, 0.3515, 0.1978], ["O", "4a", 0.1225, 0.8249, 0.2139], ["O", "4a", 0.1522, 0.0274, 0.7043]], "relaxed_in": "r²SCAN", "starting_structure": "a calculated one from the Materials Project"}, "values": {"electron_frohlich_coupling": 2.96, "electron_polaron_binding_meV": 182, "electron_polaron_mass_m_e": 2.7, "hole_frohlich_coupling": 5.13, "hole_polaron_binding_meV": 327, "hole_polaron_mass_m_e": null, "mean_longitudinal_polar_phonon_meV": 59}, "ground_state": {"method": "r²SCAN", "program": "dft", "energy_above_hull_meV_per_atom": 0, "magnetic_order": "none"}, "notes_on_the_results": {"notes": ["ε∞ is 3.17 and ε₀ is 6.47, and 1/ε∞ − 1/ε₀, as a mean over directions, is 0.159. The longitudinal polar modes that screen most lie between 37 and 106 meV.", "Electrons, at Γ: the conductivity mass is 1.4, and α uses ⟨√m⟩² = 1.4. Summed over the polar modes, α is 2.96, and with a mean phonon of 59 meV the length √(ħ/2mω) is 6.8 Å. The polaron is bound by 182 meV, and its mass is 2.7. By direction and band, the masses run from about 0.84 to 2.8 or more, so one mass stands for them only roughly.", "Holes, at a point near k = (0.28, 0, 0): the conductivity mass is 4.7, and α uses ⟨√m⟩² = 4.2. Summed over the polar modes, α is 5.13, and with a mean phonon of 59 meV the length √(ħ/2mω) is 3.9 Å. The polaron is bound by 327 meV, and its mass is 33. With the band's anisotropy, the coupling adds to the polaron's mass, to first order, as α = 6.70 would in a round band. By direction and band, the masses run from about 1.6 to 19 or more, so one mass stands for them only roughly. The polaron's mass counts as no value, since at so strong a coupling it rises steeply with any error in α, and the carrier may trap itself. Many carriers would lie further from the edge than the band was followed, so the conductivity mass and the polaron's mass are rough.", "Each band within 0.12 eV of an edge is calculated out to 0.4 Å⁻¹ from it, and interpolated smoothly between the calculated directions. The conductivity mass is from the carriers' mean squared speed in those bands, by Boltzmann's weights. Their kT is set to two fifths of the phonons' energy, so that a parabolic band's current would be carried at that energy.", "For the coupling and the range of masses, a band is taken as a parabola in each direction, which understates α and the polaron's mass where it flattens further out. Where it doesn't reach the phonons' energy, the parabola is fitted where it comes nearest to that, and is rough. In the coupling, a split-off band counts by its Boltzmann factor at 300 K, or is left out if it's over 0.04 eV away and flat in some direction. A polaron's mass is the conductivity mass times the factor that Feynman's whole solution gives for the ellipsoid that best fits its band.", "The lowest vibration at Γ, at 24 cm⁻¹, is too near zero to tell whether the crystal would distort."]}, "run_times": {"this_property": ["r²SCAN DFPT Γ-point phonons, permittivity and Born charges with their ground state (20 atoms, 36 k-points, further k-points of its own for the field's response): 62 s on 16 vCPUs (Intel Xeon).", "r²SCAN single point with band energies, 2 runs (20 atoms, 36 k-points): 20 s (bands at 56 k-points) and 29 s (bands at 99 k-points) on 16 vCPUs (Intel Xeon).", "r²SCAN single point with band energies, 3 runs (20 atoms, 36 k-points): from 20 s (bands at 10 k-points) to 27 s (bands at 7 k-points) on 4 vCPUs (Intel Xeon), summing to 68 s.", "Together these used 34 vCPU-minutes."]}}